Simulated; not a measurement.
{"material": "amorphous Sb₁₅Si₁₄Se₇₁", "nominal_atomic_percent": {"Sb": 15.0, "Se": 71.0, "Si": 14.0}, "how_its_cells_were_made": "A learned potential (a NEP) cooled 6 melts of about 100 atoms (starting temperature 1200 K) at 0.7 K/ps, under 0.3 GPa, and another, PET-MAD, annealed them. VASP, in r²SCAN+rVV10 without spin, then relaxed each glass's atoms and volume at 0 K. The melts were cooled under a load, which was chosen to bring six trial glasses near their measured densities. So fast a quench leaves more disorder than a real glass has, and the composition may really crystallise or unmix.", "cell": "Number 5 of 6. One cell's values scatter about the glass's.", "atoms_in_the_cell": {"Sb": 14, "Se": 69, "Si": 14}, "structure": {"method": "A learned potential's quench, last relaxed in r²SCAN+rVV10 by our DFT code.", "cubic_cell_side_angstrom": 14.354, "positions_angstrom": {"Sb": [[4.0, 0.71, 0.9], [0.54, 10.22, 8.16], [4.67, 4.95, 13.05], [10.98, 4.75, 2.2], [3.69, 10.36, 10.43], [11.89, 3.11, 13.3], [0.08, 9.2, 3.51], [1.2, 13.54, 6.21], [5.46, 10.62, 6.9], [9.0, 2.07, 9.13], [7.96, 7.02, 0.36], [1.29, 6.54, 13.68], [2.28, 7.16, 8.47], [5.64, 5.73, 3.08]], "Se": [[0.27, 2.14, 3.72], [3.24, 6.9, 12.0], [14.03, 11.85, 11.77], [2.57, 3.56, 13.84], [12.65, 4.05, 6.04], [9.7, 14.02, 11.58], [8.33, 9.21, 13.4], [0.68, 9.09, 13.98], [2.24, 4.43, 6.75], [11.81, 2.19, 9.2], [12.3, 8.2, 4.66], [1.17, 14.31, 3.66], [13.99, 6.65, 8.0], [10.0, 6.07, 7.63], [0.7, 1.43, 7.35], [4.66, 3.43, 10.91], [6.1, 0.02, 11.76], [9.19, 13.08, 3.1], [2.03, 12.76, 0.62], [7.43, 8.96, 6.33], [11.96, 8.9, 12.1], [1.06, 4.09, 10.33], [3.65, 6.78, 1.41], [11.7, 11.62, 0.31], [2.15, 0.7, 11.36], [5.65, 13.05, 0.97], [6.24, 5.62, 7.63], [8.18, 5.45, 4.43], [4.45, 6.96, 5.06], [0.73, 6.06, 4.11], [2.29, 11.99, 8.9], [14.03, 5.18, 11.88], [13.1, 4.65, 0.63], [12.93, 12.95, 8.59], [5.27, 14.08, 9.51], [6.99, 2.93, 2.14], [11.1, 14.27, 2.56], [7.24, 1.06, 3.52], [13.24, 11.59, 3.99], [6.81, 8.49, 2.26], [4.5, 9.95, 13.89], [4.91, 8.64, 9.0], [10.12, 11.72, 11.16], [11.84, 0.5, 5.71], [7.15, 12.46, 5.7], [9.79, 3.19, 0.51], [13.39, 8.52, 1.22], [10.3, 7.14, 1.35], [13.0, 0.76, 13.98], [6.23, 2.13, 0.06], [4.97, 0.31, 3.68], [9.42, 14.01, 8.27], [9.91, 6.09, 11.64], [9.58, 10.55, 3.44], [1.23, 8.83, 10.28], [10.61, 10.92, 6.75], [6.06, 11.67, 9.34], [3.76, 13.87, 6.76], [6.4, 1.22, 8.18], [3.88, 13.96, 12.67], [7.12, 5.32, 9.81], [8.9, 8.86, 9.74], [8.62, 2.75, 6.64], [4.11, 1.49, 5.51], [3.76, 3.82, 3.41], [2.12, 8.96, 6.53], [9.15, 14.25, 13.85], [3.76, 10.31, 2.94], [13.35, 13.85, 10.75]], "Si": [[2.83, 5.37, 4.75], [11.56, 10.34, 4.76], [8.21, 4.98, 6.61], [0.17, 5.34, 6.26], [3.87, 11.6, 1.02], [13.56, 2.0, 5.73], [4.66, 8.79, 1.48], [11.93, 11.16, 12.44], [2.59, 2.94, 11.64], [8.99, 6.6, 9.58], [9.75, 8.39, 11.81], [11.56, 0.33, 8.0], [11.25, 13.86, 0.3], [8.59, 10.77, 5.62]]}}, "density": {"method": "The volume that VASP's r²SCAN+rVV10 gave after the learned potential's quench.", "known_error": "It was about 4% under the measured density in 32 chalcogenide glasses and films.", "g_per_cm3": 4.24}, "thermal_conductivity": {"method": "Calculated by the harmonic theory of Allen and Feldman, in r²SCAN+rVV10 without spin, by our plane-wave PAW DFT code. That relaxed the cell's atoms again at its volume, to 0.003 eV/Å, and found its force constants by perturbation theory, at 300 eV and Γ. They were interpolated to 4×4×4 wavevectors, with the long-ranged forces of the Born charges. A mode's diffusivity sums its couplings to the others by the heat flux, and we gave that sum's delta function a Gaussian's standard deviation of 0.41 meV, which is four spacings of the lower half of the modes. The modes have Bose–Einstein statistics, and the structure is frozen at every temperature. Anharmonicity, the long free paths of sound waves, any electrons' heat and a film's interfaces are left out.", "known_error": "It usually reads low, and it failed its check on changes. For about 35 chalcogenide glasses and films at room temperature, it gave a median of about 0.75 of the measured value, and 0.6 to 1.15 for eight in ten. Most bulk selenides read about 0.7, as did Ge₂Sb₂Te₅, the best-measured film, while one laboratory's films and two Te-rich glasses mostly read high. It followed the changes among bulk Ge–Ga–Se glasses, but among like tellurides it did worse than assuming none. Other temperatures are unchecked, and many such glasses soften or crystallise below 600 K.", "at_300_k_w_per_m_k": 0.139, "along_x_y_and_z_at_300_k_w_per_m_k": [0.126, 0.161, 0.13], "by_temperature_w_per_m_k": {"100 K": 0.126, "150 K": 0.133, "200 K": 0.136, "250 K": 0.138, "300 K": 0.139, "400 K": 0.14, "500 K": 0.141, "600 K": 0.141}}, "dielectric_response": {"method": "Perturbation theory in r²SCAN+rVV10 by our DFT code, on one shifted k-point, with the ions' part from the harmonic modes at Γ. One soft mode can dominate that part in a cell.", "known_error": "These weren't checked against measurements, and defect levels in a quenched cell's gap can inflate them. In 99 chalcogenide cells the electronic constant was a median 6% above that of a method in VASP, and the static one 9%. In this cell, the program warned that the k-points may be too few for this response.", "electronic_dielectric_constant": 7.59, "static_dielectric_constant": 14.4, "mean_born_charges_e": {"Sb": 2.85, "Se": -1.06, "Si": 2.4}}, "run_times": ["r²SCAN+rVV10 relaxation, perturbation theory with a field and Allen–Feldman sums in our DFT code (97 atoms): 1,193 s on 16 vCPUs (AMD EPYC)."]}